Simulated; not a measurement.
{"formula": "La2MgSn2", "space_group": "P4/mbm", "property": "electric field gradients and quadrupole couplings", "method": {"name": "r²SCAN", "program": "dft", "known_error": "In our tests on 74 crystals, 83 quadrupole couplings of various elements lay typically 10% from the measured ones, and within 25% four times in five, though small ones can be far off."}, "notes": ["The gradients are for atoms at rest. Vzz is the tensor's principal value of largest size. A coupling is the size of eQVzz/h, for the isotope's tabulated quadrupole moment Q (Stone, IAEA, INDC(NDS)-0833, 2021).", "Spin–orbit coupling is left out, which can move the gradients at and beside Sn. In our tests it moved some heavy elements' by next to nothing, and Bi's in Bi₂Se₃ by over half."], "caution": "Some of these results are doubtful; see the notes after them.", "structure": {"cell": {"a": 7.984, "c": 4.763}, "sites": [["La", "4g", 0.1758, 0.6758, 0], ["Mg", "2b", 0, 0, 0.5], ["Sn", "4h", 0.3726, 0.8726, 0.5]], "relaxed_in": "r²SCAN", "starting_structure": "a calculated one from the Alexandria database"}, "values": {"sites": {"La": {"Vzz_1e21_V_per_m2": 5.8, "asymmetry": 0.77, "Vzz_axis": "at right angles to c", "isotope": "139La", "quadrupole_coupling_size_MHz": 28.9, "highest_NQR_line_MHz": 5.8}, "Mg": {"Vzz_1e21_V_per_m2": -0.04, "asymmetry": 0.0, "isotope": "25Mg", "quadrupole_coupling_size_MHz": 0.2, "highest_NQR_line_MHz": 0.06}, "Sn": {"Vzz_1e21_V_per_m2": -15.8, "asymmetry": 0.9}}}, "ground_state": {"method": "r²SCAN", "program": "dft", "energy_above_hull_meV_per_atom": 0, "magnetic_order": "none"}, "notes_on_the_results": {"notes": ["At Mg and Sn, a coarser mesh of k-points may change the gradient by up to a quarter, or by 0.04 × 10²¹ V/m² where it is small.", "Where the asymmetry is near 1, Vzz's sign and axis say little."]}, "run_times": {"this_property": ["r²SCAN single point with electric field gradients (10 atoms, 1,296 k-points): 19 s on 16 vCPUs (AMD EPYC).", "r²SCAN single point with electric field gradients (10 atoms, 576 k-points): 37 s on 4 vCPUs (AMD EPYC).", "Together these used 7.5 vCPU-minutes."]}}